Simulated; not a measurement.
{"material": "amorphous Zr₀.₈P₀.₂O₁.₂₈N₀.₅₅ on GaN", "family": "amorphous insulators on GaN and silicon carbide", "design": {"channel": "GaN", "host": "Zr", "guest": "P", "share": 0.2, "nitrogen": 0.3}, "what": "one periodic stack of amorphous Zr₀.₈P₀.₂O₁.₂₈N₀.₅₅ and GaN(0001), with two interfaces", "formula": "Ga120Zr32H18N144O57P8", "method": "Quenched from the melt with the learned potential PET-MAD, and partly relaxed in r²SCAN with the channel's inner planes held. The barriers use this stack's line-up, HSE06 edges for the channel, and dielectric-dependent PBE0 edges for the vibrating glass. The channel is two mirrored halves, whose backs are capped with hydrogen and face each other across a gap.", "check_against_measurements": {"summary": "Barriers for holes were compared with 18 photoemission values from three groups, mostly of simple oxides on GaN. A change of insulator within one group's values was 0.63 eV off, against 1.03 eV for predicting no change, but among the metal oxides alone it was hardly better than predicting no change. Barriers for electrons failed the same check (1.6 eV off, no better than no change), and oxynitrides, the interface's own dipole and the other properties are unchecked.", "properties": {"barrier for holes": {"bar": "missed, with an error in a change of 0.63 eV, where 0.5 was allowed and predicting no change gives 1.03", "least_change_taken_as_resolved": "0.65 eV"}}, "failed": {"barrier for electrons": "an error in a change of 1.63 eV, against a bar of 0.50 and 1.60 for predicting no change"}}, "known_limit": "Against 12 measured cases on GaN and SiC, ten of this method's conduction edges were within about 0.8 eV, as often high as low. MgO's was about 3 eV too low, and that of an oxide of Al and Ti 1.5 eV too high. So a change in the barrier for electrons between insulators was no better than predicting none.", "caveats": ["By our own rule, a cell is partly crystallised if its cations' strongest Bragg peak is over half a perfect crystal's. Glassy ones have 0.15 to 0.4 of it, and some lie between.", "The hybrid's gaps of these glasses can miss those of real films by about 2 eV either way. Silica's is 9.9 eV against a measured 8.9 (Afanas'ev and Stesmans, 2000), and MgO's barriers on GaN are 2.3 eV for holes and 0.1 for electrons, against a measured 1.2 and 2.8 (Supardan and colleagues, 2019)."], "against_photoemission": "This very pair wasn't compared. In the check's ZrO₂ on GaN, the insulator's conduction edge over the channel's valence edge is 0.32 eV below one group's measured value, and the barrier for holes is 0.75 eV above one group's measured value. Nitrogen moves the valence edge, and this design may miss by another amount.", "quench_ps": 13.8, "partly_crystallised": false, "strongest_bragg_peak_of_the_cations": 0.277, "barriers_ev": {"electrons": 1.394, "holes": -0.117}, "r2scan_gap_at_one_k_point_ev": 1.734, "largest_force_left_ev_angstrom": 0.068, "structure_from_learned_potential": {"lattice_angstrom": [[9.567, 5.524, 0.0], [-9.567, 5.524, 0.0], [0.0, 0.0, 46.42]], "sites_fractional": [["Ga", 0.9981, 0.5015, 0.607], ["Ga", 0.1685, 0.8321, 0.6046], ["Ga", 0.9979, 0.9989, 0.6025], ["Ga", 0.1666, 0.3304, 0.6041], ["Ga", 0.3383, 0.6694, 0.605], ["Ga", 0.3325, 0.1615, 0.6033], ["Ga", 0.5109, 0.505, 0.603], ["Ga", 0.6695, 0.8336, 0.5971], ["Ga", 0.5011, 0.9983, 0.6055], ["Ga", 0.6657, 0.3319, 0.6042], ["Ga", 0.8373, 0.6683, 0.6066], ["Ga", 0.8321, 0.1627, 0.6033], ["N", 0.1684, 0.6632, 0.5916], ["N", 0.3348, 0.9944, 0.5901], ["N", 0.1651, 0.1647, 0.5902], ["N", 0.3369, 0.4998, 0.592], ["N", 0.4999, 0.833, 0.5895], ["N", 0.4997, 0.333, 0.5907], ["N", 0.6744, 0.6669, 0.5889], ["N", 0.8381, 0.0034, 0.5878], ["N", 0.666, 0.1648, 0.5905], ["N", 0.8321, 0.5001, 0.5909], ["N", 0.0023, 0.8347, 0.591], ["N", 0.0006, 0.335, 0.5922], ["Ga", 0.1665, 0.6657, 0.5491], ["Ga", 0.3334, 0.9985, 0.5484], ["Ga", 0.1665, 0.1665, 0.5481], ["Ga", 0.3339, 0.5003, 0.5489], ["Ga", 0.4983, 0.8336, 0.5477], ["Ga", 0.5003, 0.3331, 0.5484], ["Ga", 0.6684, 0.6654, 0.5473], ["Ga", 0.8352, 0.0019, 0.5466], ["Ga", 0.666, 0.1661, 0.5485], ["Ga", 0.8334, 0.5002, 0.549], ["Ga", 0.0, 0.8329, 0.5486], ["Ga", 0.0001, 0.3344, 0.5491], ["N", 0.0, 0.5, 0.5347], ["N", 0.1667, 0.8333, 0.5347], ["N", 0.0, 0.0, 0.5347], ["N", 0.1667, 0.3333, 0.5347], ["N", 0.3333, 0.6667, 0.5347], ["N", 0.3333, 0.1667, 0.5347], ["N", 0.5, 0.5, 0.5347], ["N", 0.6667, 0.8333, 0.5347], ["N", 0.5, 0.0, 0.5347], ["N", 0.6667, 0.3333, 0.5347], ["N", 0.8333, 0.6667, 0.5347], ["N", 0.8333, 0.1667, 0.5347], ["Ga", 0.0, 0.5, 0.4925], ["Ga", 0.1667, 0.8333, 0.4925], ["Ga", 0.0, 0.0, 0.4925], ["Ga", 0.1667, 0.3333, 0.4925], ["Ga", 0.3333, 0.6667, 0.4925], ["Ga", 0.3333, 0.1667, 0.4925], ["Ga", 0.5, 0.5, 0.4925], ["Ga", 0.6667, 0.8333, 0.4925], ["Ga", 0.5, 0.0, 0.4925], ["Ga", 0.6667, 0.3333, 0.4925], ["Ga", 0.8333, 0.6667, 0.4925], ["Ga", 0.8333, 0.1667, 0.4925], ["N", 0.1667, 0.6667, 0.4787], ["N", 0.3333, 1.0, 0.4787], ["N", 0.1667, 0.1667, 0.4787], ["N", 0.3333, 0.5, 0.4787], ["N", 0.5, 0.8333, 0.4787], ["N", 0.5, 0.3333, 0.4787], ["N", 0.6667, 0.6667, 0.4787], ["N", 0.8333, 1.0, 0.4787], ["N", 0.6667, 0.1667, 0.4787], ["N", 0.8333, 0.5, 0.4787], ["N", 0.0, 0.8333, 0.4787], ["N", 1.0, 0.3333, 0.4787], ["Ga", 0.1667, 0.6667, 0.4366], ["Ga", 0.3333, 1.0, 0.4366], ["Ga", 0.1667, 0.1667, 0.4366], ["Ga", 0.3333, 0.5, 0.4366], ["Ga", 0.5, 0.8333, 0.4366], ["Ga", 0.5, 0.3333, 0.4366], ["Ga", 0.6667, 0.6667, 0.4366], ["Ga", 0.8333, 1.0, 0.4366], ["Ga", 0.6667, 0.1667, 0.4366], ["Ga", 0.8333, 0.5, 0.4366], ["Ga", 0.0, 0.8333, 0.4366], ["Ga", 1.0, 0.3333, 0.4366], ["N", 0.0, 0.5, 0.4228], ["N", 0.1667, 0.8333, 0.4228], ["N", 0.0, 0.0, 0.4228], ["N", 0.1667, 0.3333, 0.4228], ["N", 0.3333, 0.6667, 0.4228], ["N", 0.3333, 0.1667, 0.4228], ["N", 0.5, 0.5, 0.4228], ["N", 0.6667, 0.8333, 0.4228], ["N", 0.5, 0.0, 0.4228], ["N", 0.6667, 0.3333, 0.4228], ["N", 0.8333, 0.6667, 0.4228], ["N", 0.8333, 0.1667, 0.4228], ["Ga", 0.0, 0.5, 0.3806], ["Ga", 0.1667, 0.8333, 0.3806], ["Ga", 0.0, 0.0, 0.3806], ["Ga", 0.1667, 0.3333, 0.3806], ["Ga", 0.3333, 0.6667, 0.3806], ["Ga", 0.3333, 0.1667, 0.3806], ["Ga", 0.5, 0.5, 0.3806], ["Ga", 0.6667, 0.8333, 0.3806], ["Ga", 0.5, 0.0, 0.3806], ["Ga", 0.6667, 0.3333, 0.3806], ["Ga", 0.8333, 0.6667, 0.3806], ["Ga", 0.8333, 0.1667, 0.3806], ["N", 0.1667, 0.6667, 0.3668], ["N", 0.3333, 1.0, 0.3668], ["N", 0.1667, 0.1667, 0.3668], ["N", 0.3333, 0.5, 0.3668], ["N", 0.5, 0.8333, 0.3668], ["N", 0.5, 0.3333, 0.3668], ["N", 0.6667, 0.6667, 0.3668], ["N", 0.8333, 1.0, 0.3668], ["N", 0.6667, 0.1667, 0.3668], ["N", 0.8333, 0.5, 0.3668], ["N", 0.0, 0.8333, 0.3668], ["N", 1.0, 0.3333, 0.3668], ["H", 0.3333, 1.0, 0.3449], ["H", 0.1667, 0.1667, 0.3449], ["H", 0.3333, 0.5, 0.3449], ["H", 0.5, 0.8333, 0.3449], ["H", 0.6667, 0.6667, 0.3449], ["H", 0.6667, 0.1667, 0.3449], ["H", 0.8333, 0.5, 0.3449], ["H", 0.0, 0.8333, 0.3449], ["H", 1.0, 0.3333, 0.3449], ["Ga", 0.0155, 0.5059, 0.0025], ["Ga", 0.1645, 0.8332, 0.0], ["Ga", 0.0005, 0.0051, 0.0001], ["Ga", 0.1682, 0.3342, 0.9985], ["Ga", 0.3423, 0.675, 0.0005], ["Ga", 0.3365, 0.1687, 0.9988], ["Ga", 0.4959, 0.4975, 0.9969], ["Ga", 0.6708, 0.8378, 0.0004], ["Ga", 0.504, 0.0025, 0.0013], ["Ga", 0.6679, 0.3354, 0.0013], ["Ga", 0.8352, 0.6687, 0.0067], ["Ga", 0.8358, 0.174, 0.0012], ["N", 0.1753, 0.6756, 0.0147], ["N", 0.3326, 0.9999, 0.0127], ["N", 0.1708, 0.1687, 0.0132], ["N", 0.3339, 0.5026, 0.0129], ["N", 0.5056, 0.8379, 0.015], ["N", 0.5019, 0.3365, 0.0135], ["N", 0.6648, 0.6644, 0.0125], ["N", 0.8347, 0.0052, 0.0143], ["N", 0.6686, 0.1705, 0.0149], ["N", 0.841, 0.5032, 0.0132], ["N", 0.0001, 0.8378, 0.0143], ["N", 0.0055, 0.3355, 0.0151], ["Ga", 0.1687, 0.6685, 0.0565], ["Ga", 0.3334, 0.0005, 0.0555], ["Ga", 0.1678, 0.1677, 0.0554], ["Ga", 0.333, 0.4998, 0.0552], ["Ga", 0.5004, 0.8338, 0.0564], ["Ga", 0.4995, 0.3338, 0.0556], ["Ga", 0.6639, 0.6658, 0.0561], ["Ga", 0.8335, 0.0008, 0.056], ["Ga", 0.6671, 0.1667, 0.0565], ["Ga", 0.8342, 0.4988, 0.0567], ["Ga", 0.0017, 0.8358, 0.0568], ["Ga", 0.0013, 0.3328, 0.0565], ["N", 0.0, 0.5, 0.0697], ["N", 0.1667, 0.8333, 0.0697], ["N", 0.0, 0.0, 0.0697], ["N", 0.1667, 0.3333, 0.0697], ["N", 0.3333, 0.6667, 0.0697], ["N", 0.3333, 0.1667, 0.0697], ["N", 0.5, 0.5, 0.0697], ["N", 0.6667, 0.8333, 0.0697], ["N", 0.5, 0.0, 0.0697], ["N", 0.6667, 0.3333, 0.0697], ["N", 0.8333, 0.6667, 0.0697], ["N", 0.8333, 0.1667, 0.0697], ["Ga", 0.0, 0.5, 0.1119], ["Ga", 0.1667, 0.8333, 0.1119], ["Ga", 0.0, 0.0, 0.1119], ["Ga", 0.1667, 0.3333, 0.1119], ["Ga", 0.3333, 0.6667, 0.1119], ["Ga", 0.3333, 0.1667, 0.1119], ["Ga", 0.5, 0.5, 0.1119], ["Ga", 0.6667, 0.8333, 0.1119], ["Ga", 0.5, 0.0, 0.1119], ["Ga", 0.6667, 0.3333, 0.1119], ["Ga", 0.8333, 0.6667, 0.1119], ["Ga", 0.8333, 0.1667, 0.1119], ["N", 0.1667, 0.6667, 0.1257], ["N", 0.3333, 1.0, 0.1257], ["N", 0.1667, 0.1667, 0.1257], ["N", 0.3333, 0.5, 0.1257], ["N", 0.5, 0.8333, 0.1257], ["N", 0.5, 0.3333, 0.1257], ["N", 0.6667, 0.6667, 0.1257], ["N", 0.8333, 1.0, 0.1257], ["N", 0.6667, 0.1667, 0.1257], ["N", 0.8333, 0.5, 0.1257], ["N", 0.0, 0.8333, 0.1257], ["N", 1.0, 0.3333, 0.1257], ["Ga", 0.1667, 0.6667, 0.1678], ["Ga", 0.3333, 1.0, 0.1678], ["Ga", 0.1667, 0.1667, 0.1678], ["Ga", 0.3333, 0.5, 0.1678], ["Ga", 0.5, 0.8333, 0.1678], ["Ga", 0.5, 0.3333, 0.1678], ["Ga", 0.6667, 0.6667, 0.1678], ["Ga", 0.8333, 1.0, 0.1678], ["Ga", 0.6667, 0.1667, 0.1678], ["Ga", 0.8333, 0.5, 0.1678], ["Ga", 0.0, 0.8333, 0.1678], ["Ga", 1.0, 0.3333, 0.1678], ["N", 0.0, 0.5, 0.1816], ["N", 0.1667, 0.8333, 0.1816], ["N", 0.0, 0.0, 0.1816], ["N", 0.1667, 0.3333, 0.1816], ["N", 0.3333, 0.6667, 0.1816], ["N", 0.3333, 0.1667, 0.1816], ["N", 0.5, 0.5, 0.1816], ["N", 0.6667, 0.8333, 0.1816], ["N", 0.5, 0.0, 0.1816], ["N", 0.6667, 0.3333, 0.1816], ["N", 0.8333, 0.6667, 0.1816], ["N", 0.8333, 0.1667, 0.1816], ["Ga", 0.0, 0.5, 0.2238], ["Ga", 0.1667, 0.8333, 0.2238], ["Ga", 0.0, 0.0, 0.2238], ["Ga", 0.1667, 0.3333, 0.2238], ["Ga", 0.3333, 0.6667, 0.2238], ["Ga", 0.3333, 0.1667, 0.2238], ["Ga", 0.5, 0.5, 0.2238], ["Ga", 0.6667, 0.8333, 0.2238], ["Ga", 0.5, 0.0, 0.2238], ["Ga", 0.6667, 0.3333, 0.2238], ["Ga", 0.8333, 0.6667, 0.2238], ["Ga", 0.8333, 0.1667, 0.2238], ["N", 0.1667, 0.6667, 0.2376], ["N", 0.3333, 1.0, 0.2376], ["N", 0.1667, 0.1667, 0.2376], ["N", 0.3333, 0.5, 0.2376], ["N", 0.5, 0.8333, 0.2376], ["N", 0.5, 0.3333, 0.2376], ["N", 0.6667, 0.6667, 0.2376], ["N", 0.8333, 1.0, 0.2376], ["N", 0.6667, 0.1667, 0.2376], ["N", 0.8333, 0.5, 0.2376], ["N", 0.0, 0.8333, 0.2376], ["N", 1.0, 0.3333, 0.2376], ["H", 0.3333, 1.0, 0.2596], ["H", 0.1667, 0.1667, 0.2596], ["H", 0.3333, 0.5, 0.2596], ["H", 0.5, 0.8333, 0.2596], ["H", 0.6667, 0.6667, 0.2596], ["H", 0.6667, 0.1667, 0.2596], ["H", 0.8333, 0.5, 0.2596], ["H", 0.0, 0.8333, 0.2596], ["H", 1.0, 0.3333, 0.2596], ["Zr", 0.2138, 0.8541, 0.7111], ["N", 0.5191, 0.2499, 0.7317], ["N", 0.5907, 0.8553, 0.7928], ["O", 0.9839, 0.3266, 0.6936], ["Zr", 0.8243, 0.2989, 0.6665], ["O", 0.6415, 0.0922, 0.7441], ["O", 0.7765, 0.3577, 0.739], ["O", 0.0576, 0.5125, 0.9637], ["O", 0.6656, 0.8405, 0.9615], ["O", 0.4273, 0.7402, 0.9039], ["O", 0.6814, 0.3344, 0.9616], ["P", 0.9946, 0.663, 0.6575], ["N", 0.1674, 0.7144, 0.916], ["N", 0.2881, 0.3955, 0.8517], ["Zr", 0.0335, 0.8576, 0.8696], ["N", 0.3745, 0.7976, 0.8481], ["P", 0.1909, 0.8698, 0.773], ["O", 0.1873, 0.3215, 0.6444], ["Zr", 0.6988, 0.6864, 0.6729], ["N", 0.4959, 0.0208, 0.9053], ["O", 0.381, 0.8492, 0.701], ["O", 0.1682, 0.5418, 0.8598], ["O", 0.8601, 0.2203, 0.9619], ["P", 0.396, 0.5485, 0.7221], ["O", 0.5492, 0.6682, 0.8409], ["Zr", 0.5244, 0.1827, 0.9341], ["O", 0.709, 0.5528, 0.6997], ["O", 0.0369, 0.491, 0.7945], ["O", 0.3813, 0.6054, 0.7514], ["O", 0.0208, 0.3811, 0.9149], ["Zr", 0.4722, 0.1978, 0.6713], ["O", 0.8133, 0.9021, 0.7462], ["Zr", 0.3284, 0.3223, 0.9322], ["O", 0.2874, 0.1858, 0.8284], ["Zr", 0.8694, 0.3952, 0.9395], ["Zr", 0.7237, 0.5474, 0.8391], ["O", 0.1616, 0.3189, 0.9582], ["O", 0.8508, 0.6, 0.7564], ["N", 0.1325, 0.2123, 0.7098], ["Zr", 0.7691, 0.8528, 0.8358], ["N", 0.8196, 0.1306, 0.6444], ["N", 0.7399, 0.9124, 0.6846], ["N", 0.0714, 0.3834, 0.7453], ["Zr", 0.2184, 0.568, 0.9336], ["O", 0.875, 0.9724, 0.7985], ["O", 0.3762, 0.673, 0.6453], ["Zr", 0.3845, 0.6125, 0.8662], ["N", 0.737, 0.6849, 0.808], ["O", 0.8136, 0.7285, 0.8643], ["N", 0.9662, 0.5086, 0.6479], ["Zr", 0.5098, 0.8444, 0.6729], ["O", 0.1939, 0.2053, 0.77], ["P", 0.0529, 0.74, 0.9321], ["O", 0.2521, 0.9827, 0.8713], ["O", 0.0646, 0.7293, 0.8462], ["Zr", 0.5603, 0.888, 0.9356], ["O", 0.8208, 0.4478, 0.8287], ["Zr", 0.8494, 0.7783, 0.7711], ["Zr", 0.1736, 0.1426, 0.6686], ["Zr", 0.88, 0.3047, 0.822], ["O", 0.2965, 0.474, 0.906], ["O", 0.9931, 0.9853, 0.846], ["O", 0.6302, 0.6256, 0.7582], ["O", 0.3651, 0.7017, 0.9609], ["Zr", 0.4316, 0.18, 0.866], ["O", 0.3047, 0.5907, 0.8041], ["Zr", 0.7387, 0.0044, 0.7686], ["O", 0.0315, 0.6931, 0.6906], ["O", 0.7588, 0.0276, 0.915], ["N", 0.0696, 0.8959, 0.7854], ["N", 0.2545, 0.0486, 0.6975], ["Zr", 0.1895, 0.6708, 0.8259], ["O", 0.5481, 0.5492, 0.6433], ["Zr", 0.5184, 0.6459, 0.7921], ["O", 0.3571, 0.1767, 0.9589], ["Zr", 0.5365, 0.9658, 0.8246], ["O", 0.9859, 0.0194, 0.9613], ["O", 0.4608, 0.4676, 0.9582], ["O", 0.1331, 0.7838, 0.6436], ["O", 0.6748, 0.9554, 0.8523], ["O", 0.0474, 0.257, 0.8084], ["P", 0.1031, 0.3404, 0.7137], ["O", 0.3879, 0.323, 0.6796], ["P", 0.8112, 0.9873, 0.6551], ["O", 0.499, 0.974, 0.6451], ["P", 0.3747, 0.3533, 0.8313], ["N", 0.4448, 0.2665, 0.9052], ["O", 0.112, 0.1917, 0.9053], ["Zr", 0.6496, 0.4762, 0.7374], ["N", 0.504, 0.6428, 0.6969], ["Zr", 0.2966, 0.192, 0.7324], ["O", 0.025, 0.8401, 0.9134], ["O", 0.1048, 0.8085, 0.9617], ["P", 0.6447, 0.2145, 0.7275], ["Zr", 0.0884, 0.0806, 0.8049], ["O", 0.281, 0.9932, 0.7514], ["O", 0.7023, 0.8505, 0.6363], ["Zr", 0.7089, 0.1271, 0.8817], ["Zr", 0.3284, 0.8571, 0.8879], ["O", 0.7249, 0.2827, 0.909], ["O", 0.964, 0.0068, 0.6464], ["N", 0.9036, 0.2459, 0.8611], ["N", 0.2509, 0.4821, 0.7032], ["N", 0.5227, 0.3829, 0.8431], ["Zr", 0.3578, 0.4886, 0.6634], ["N", 0.576, 0.1358, 0.8488], ["O", 0.2843, 0.8642, 0.7977], ["N", 0.658, 0.1953, 0.6938], ["O", 0.9105, 0.6017, 0.9345], ["N", 0.3139, 0.1231, 0.6422], ["Zr", 0.9875, 0.5219, 0.7546], ["Zr", 0.1028, 0.3338, 0.8779], ["O", 0.3913, 0.4146, 0.7998], ["O", 0.6511, 0.3029, 0.644], ["O", 0.7398, 0.1408, 0.8001], ["O", 0.5206, 0.0143, 0.9616], ["Zr", 0.1881, 0.4012, 0.7826], ["Zr", 0.9639, 0.144, 0.9367], ["N", 0.1377, 0.7345, 0.7516], ["O", 0.4201, 0.423, 0.7322], ["N", 0.8637, 0.6862, 0.6482]]}, "structure_after_r2scan": {"lattice_angstrom": [[9.567, 5.524, 0.0], [-9.567, 5.524, 0.0], [0.0, 0.0, 46.42]], "sites_fractional": [["Ga", 0.9966, 0.5008, 0.6072], ["Ga", 0.1667, 0.8315, 0.6051], ["Ga", 0.9962, 0.998, 0.603], ["Ga", 0.1649, 0.3297, 0.604], ["Ga", 0.3371, 0.6696, 0.6053], ["Ga", 0.3313, 0.1602, 0.6046], ["Ga", 0.5083, 0.5045, 0.6035], ["Ga", 0.6682, 0.8325, 0.5973], ["Ga", 0.5001, 0.9974, 0.6057], ["Ga", 0.6633, 0.3313, 0.6046], ["Ga", 0.8354, 0.6672, 0.6067], ["Ga", 0.8307, 0.1617, 0.6033], ["N", 0.1671, 0.6631, 0.5916], ["N", 0.3334, 0.9937, 0.5904], ["N", 0.1639, 0.1635, 0.5904], ["N", 0.3354, 0.4998, 0.5918], ["N", 0.4993, 0.8323, 0.5895], ["N", 0.4975, 0.3323, 0.591], ["N", 0.6726, 0.6656, 0.589], ["N", 0.8369, 0.0025, 0.5878], ["N", 0.6648, 0.1647, 0.5906], ["N", 0.8305, 0.4992, 0.591], ["N", 0.0007, 0.8341, 0.5911], ["N", 0.9989, 0.3345, 0.592], ["Ga", 0.1664, 0.6658, 0.5493], ["Ga", 0.3333, 0.9986, 0.5488], ["Ga", 0.1665, 0.1662, 0.5485], ["Ga", 0.3338, 0.5005, 0.549], ["Ga", 0.4981, 0.8336, 0.5479], ["Ga", 0.4999, 0.333, 0.5488], ["Ga", 0.6682, 0.6651, 0.5476], ["Ga", 0.8353, 0.0018, 0.5468], ["Ga", 0.6658, 0.1662, 0.5487], ["Ga", 0.833, 0.5001, 0.5492], ["Ga", 0.9999, 0.833, 0.5489], ["Ga", 0.9999, 0.3346, 0.5492], ["N", 0.0, 0.5, 0.5347], ["N", 0.1667, 0.8333, 0.5347], ["N", 0.0, 0.0, 0.5347], ["N", 0.1667, 0.3333, 0.5347], ["N", 0.3333, 0.6667, 0.5347], ["N", 0.3333, 0.1667, 0.5347], ["N", 0.5, 0.5, 0.5347], ["N", 0.6667, 0.8333, 0.5347], ["N", 0.5, 0.0, 0.5347], ["N", 0.6667, 0.3333, 0.5347], ["N", 0.8333, 0.6667, 0.5347], ["N", 0.8333, 0.1667, 0.5347], ["Ga", 0.0, 0.5, 0.4925], ["Ga", 0.1667, 0.8333, 0.4925], ["Ga", 0.0, 0.0, 0.4925], ["Ga", 0.1667, 0.3333, 0.4925], ["Ga", 0.3333, 0.6667, 0.4925], ["Ga", 0.3333, 0.1667, 0.4925], ["Ga", 0.5, 0.5, 0.4925], ["Ga", 0.6667, 0.8333, 0.4925], ["Ga", 0.5, 0.0, 0.4925], ["Ga", 0.6667, 0.3333, 0.4925], ["Ga", 0.8333, 0.6667, 0.4925], ["Ga", 0.8333, 0.1667, 0.4925], ["N", 0.1667, 0.6667, 0.4787], ["N", 0.3333, 1.0, 0.4787], ["N", 0.1667, 0.1667, 0.4787], ["N", 0.3333, 0.5, 0.4787], ["N", 0.5, 0.8333, 0.4787], ["N", 0.5, 0.3333, 0.4787], ["N", 0.6667, 0.6667, 0.4787], ["N", 0.8333, 1.0, 0.4787], ["N", 0.6667, 0.1667, 0.4787], ["N", 0.8333, 0.5, 0.4787], ["N", 0.0, 0.8333, 0.4787], ["N", 1.0, 0.3333, 0.4787], ["Ga", 0.1667, 0.6667, 0.4366], ["Ga", 0.3333, 1.0, 0.4366], ["Ga", 0.1667, 0.1667, 0.4366], ["Ga", 0.3333, 0.5, 0.4366], ["Ga", 0.5, 0.8333, 0.4366], ["Ga", 0.5, 0.3333, 0.4366], ["Ga", 0.6667, 0.6667, 0.4366], ["Ga", 0.8333, 1.0, 0.4366], ["Ga", 0.6667, 0.1667, 0.4366], ["Ga", 0.8333, 0.5, 0.4366], ["Ga", 0.0, 0.8333, 0.4366], ["Ga", 1.0, 0.3333, 0.4366], ["N", 0.0, 0.5, 0.4228], ["N", 0.1667, 0.8333, 0.4228], ["N", 0.0, 0.0, 0.4228], ["N", 0.1667, 0.3333, 0.4228], ["N", 0.3333, 0.6667, 0.4228], ["N", 0.3333, 0.1667, 0.4228], ["N", 0.5, 0.5, 0.4228], ["N", 0.6667, 0.8333, 0.4228], ["N", 0.5, 0.0, 0.4228], ["N", 0.6667, 0.3333, 0.4228], ["N", 0.8333, 0.6667, 0.4228], ["N", 0.8333, 0.1667, 0.4228], ["Ga", 0.0, 0.5, 0.3806], ["Ga", 0.1667, 0.8333, 0.3806], ["Ga", 0.0, 0.0, 0.3806], ["Ga", 0.1667, 0.3333, 0.3806], ["Ga", 0.3333, 0.6667, 0.3806], ["Ga", 0.3333, 0.1667, 0.3806], ["Ga", 0.5, 0.5, 0.3806], ["Ga", 0.6667, 0.8333, 0.3806], ["Ga", 0.5, 0.0, 0.3806], ["Ga", 0.6667, 0.3333, 0.3806], ["Ga", 0.8333, 0.6667, 0.3806], ["Ga", 0.8333, 0.1667, 0.3806], ["N", 0.1667, 0.6667, 0.3668], ["N", 0.3333, 1.0, 0.3668], ["N", 0.1667, 0.1667, 0.3668], ["N", 0.3333, 0.5, 0.3668], ["N", 0.5, 0.8333, 0.3668], ["N", 0.5, 0.3333, 0.3668], ["N", 0.6667, 0.6667, 0.3668], ["N", 0.8333, 1.0, 0.3668], ["N", 0.6667, 0.1667, 0.3668], ["N", 0.8333, 0.5, 0.3668], ["N", 0.0, 0.8333, 0.3668], ["N", 1.0, 0.3333, 0.3668], ["H", 0.3333, 1.0, 0.3449], ["H", 0.1667, 0.1667, 0.3449], ["H", 0.3333, 0.5, 0.3449], ["H", 0.5, 0.8333, 0.3449], ["H", 0.6667, 0.6667, 0.3449], ["H", 0.6667, 0.1667, 0.3449], ["H", 0.8333, 0.5, 0.3449], ["H", 0.0, 0.8333, 0.3449], ["H", 1.0, 0.3333, 0.3449], ["Ga", 0.0127, 0.5043, 0.0018], ["Ga", 0.1617, 0.832, 0.9996], ["Ga", 0.9979, 0.0038, 0.9998], ["Ga", 0.1649, 0.3319, 0.9981], ["Ga", 0.3388, 0.6729, 0.0001], ["Ga", 0.3337, 0.1671, 0.9987], ["Ga", 0.4933, 0.496, 0.9966], ["Ga", 0.6685, 0.837, 0.0002], ["Ga", 0.5015, 0.0008, 0.0018], ["Ga", 0.6648, 0.3332, 0.0011], ["Ga", 0.8337, 0.6676, 0.0056], ["Ga", 0.8332, 0.1726, 0.0009], ["N", 0.1723, 0.6741, 0.0145], ["N", 0.3297, 0.9983, 0.0129], ["N", 0.1683, 0.1674, 0.0133], ["N", 0.3313, 0.5009, 0.0127], ["N", 0.5026, 0.8355, 0.0151], ["N", 0.4997, 0.3353, 0.0136], ["N", 0.6633, 0.6633, 0.0124], ["N", 0.8325, 0.0044, 0.0143], ["N", 0.6668, 0.1695, 0.0151], ["N", 0.8387, 0.5018, 0.0131], ["N", 0.9979, 0.8367, 0.0143], ["N", 0.0033, 0.3344, 0.0149], ["Ga", 0.1685, 0.6683, 0.0561], ["Ga", 0.3328, 0.0002, 0.0553], ["Ga", 0.1674, 0.1675, 0.0552], ["Ga", 0.3325, 0.4995, 0.0549], ["Ga", 0.5, 0.8334, 0.0563], ["Ga", 0.4992, 0.3337, 0.0554], ["Ga", 0.6639, 0.6656, 0.0557], ["Ga", 0.8332, 0.0009, 0.0558], ["Ga", 0.6671, 0.1667, 0.0564], ["Ga", 0.8341, 0.4989, 0.0563], ["Ga", 0.0012, 0.8355, 0.0565], ["Ga", 0.0011, 0.3328, 0.0562], ["N", 0.0, 0.5, 0.0697], ["N", 0.1667, 0.8333, 0.0697], ["N", 0.0, 0.0, 0.0697], ["N", 0.1667, 0.3333, 0.0697], ["N", 0.3333, 0.6667, 0.0697], ["N", 0.3333, 0.1667, 0.0697], ["N", 0.5, 0.5, 0.0697], ["N", 0.6667, 0.8333, 0.0697], ["N", 0.5, 0.0, 0.0697], ["N", 0.6667, 0.3333, 0.0697], ["N", 0.8333, 0.6667, 0.0697], ["N", 0.8333, 0.1667, 0.0697], ["Ga", 0.0, 0.5, 0.1119], ["Ga", 0.1667, 0.8333, 0.1119], ["Ga", 0.0, 0.0, 0.1119], ["Ga", 0.1667, 0.3333, 0.1119], ["Ga", 0.3333, 0.6667, 0.1119], ["Ga", 0.3333, 0.1667, 0.1119], ["Ga", 0.5, 0.5, 0.1119], ["Ga", 0.6667, 0.8333, 0.1119], ["Ga", 0.5, 0.0, 0.1119], ["Ga", 0.6667, 0.3333, 0.1119], ["Ga", 0.8333, 0.6667, 0.1119], ["Ga", 0.8333, 0.1667, 0.1119], ["N", 0.1667, 0.6667, 0.1257], ["N", 0.3333, 1.0, 0.1257], ["N", 0.1667, 0.1667, 0.1257], ["N", 0.3333, 0.5, 0.1257], ["N", 0.5, 0.8333, 0.1257], ["N", 0.5, 0.3333, 0.1257], ["N", 0.6667, 0.6667, 0.1257], ["N", 0.8333, 1.0, 0.1257], ["N", 0.6667, 0.1667, 0.1257], ["N", 0.8333, 0.5, 0.1257], ["N", 0.0, 0.8333, 0.1257], ["N", 1.0, 0.3333, 0.1257], ["Ga", 0.1667, 0.6667, 0.1678], ["Ga", 0.3333, 1.0, 0.1678], ["Ga", 0.1667, 0.1667, 0.1678], ["Ga", 0.3333, 0.5, 0.1678], ["Ga", 0.5, 0.8333, 0.1678], ["Ga", 0.5, 0.3333, 0.1678], ["Ga", 0.6667, 0.6667, 0.1678], ["Ga", 0.8333, 1.0, 0.1678], ["Ga", 0.6667, 0.1667, 0.1678], ["Ga", 0.8333, 0.5, 0.1678], ["Ga", 0.0, 0.8333, 0.1678], ["Ga", 1.0, 0.3333, 0.1678], ["N", 0.0, 0.5, 0.1816], ["N", 0.1667, 0.8333, 0.1816], ["N", 0.0, 0.0, 0.1816], ["N", 0.1667, 0.3333, 0.1816], ["N", 0.3333, 0.6667, 0.1816], ["N", 0.3333, 0.1667, 0.1816], ["N", 0.5, 0.5, 0.1816], ["N", 0.6667, 0.8333, 0.1816], ["N", 0.5, 0.0, 0.1816], ["N", 0.6667, 0.3333, 0.1816], ["N", 0.8333, 0.6667, 0.1816], ["N", 0.8333, 0.1667, 0.1816], ["Ga", 0.0, 0.5, 0.2238], ["Ga", 0.1667, 0.8333, 0.2238], ["Ga", 0.0, 0.0, 0.2238], ["Ga", 0.1667, 0.3333, 0.2238], ["Ga", 0.3333, 0.6667, 0.2238], ["Ga", 0.3333, 0.1667, 0.2238], ["Ga", 0.5, 0.5, 0.2238], ["Ga", 0.6667, 0.8333, 0.2238], ["Ga", 0.5, 0.0, 0.2238], ["Ga", 0.6667, 0.3333, 0.2238], ["Ga", 0.8333, 0.6667, 0.2238], ["Ga", 0.8333, 0.1667, 0.2238], ["N", 0.1667, 0.6667, 0.2376], ["N", 0.3333, 1.0, 0.2376], ["N", 0.1667, 0.1667, 0.2376], ["N", 0.3333, 0.5, 0.2376], ["N", 0.5, 0.8333, 0.2376], ["N", 0.5, 0.3333, 0.2376], ["N", 0.6667, 0.6667, 0.2376], ["N", 0.8333, 1.0, 0.2376], ["N", 0.6667, 0.1667, 0.2376], ["N", 0.8333, 0.5, 0.2376], ["N", 0.0, 0.8333, 0.2376], ["N", 1.0, 0.3333, 0.2376], ["H", 0.3333, 1.0, 0.2596], ["H", 0.1667, 0.1667, 0.2596], ["H", 0.3333, 0.5, 0.2596], ["H", 0.5, 0.8333, 0.2596], ["H", 0.6667, 0.6667, 0.2596], ["H", 0.6667, 0.1667, 0.2596], ["H", 0.8333, 0.5, 0.2596], ["H", 0.0, 0.8333, 0.2596], ["H", 1.0, 0.3333, 0.2596], ["Zr", 0.2053, 0.8531, 0.7111], ["N", 0.5074, 0.2471, 0.7293], ["N", 0.5677, 0.8483, 0.7918], ["O", 0.9743, 0.3221, 0.6933], ["Zr", 0.8175, 0.2944, 0.6662], ["O", 0.6269, 0.0911, 0.7446], ["O", 0.7622, 0.3549, 0.7389], ["O", 0.0517, 0.5081, 0.9632], ["O", 0.6579, 0.8386, 0.9617], ["O", 0.4055, 0.7295, 0.9041], ["O", 0.6746, 0.3299, 0.9617], ["P", 0.9893, 0.6604, 0.6575], ["N", 0.1542, 0.7126, 0.9153], ["N", 0.2745, 0.3877, 0.8518], ["Zr", 0.0167, 0.8495, 0.8702], ["N", 0.354, 0.7856, 0.8482], ["P", 0.1756, 0.8655, 0.7729], ["O", 0.1822, 0.3208, 0.6438], ["Zr", 0.6922, 0.6838, 0.6727], ["N", 0.4863, 0.0084, 0.9078], ["O", 0.3747, 0.8508, 0.7012], ["O", 0.1472, 0.5286, 0.859], ["O", 0.8534, 0.2162, 0.9617], ["P", 0.3858, 0.544, 0.7221], ["O", 0.5327, 0.6612, 0.8408], ["Zr", 0.5162, 0.1767, 0.9342], ["O", 0.7031, 0.5536, 0.6999], ["O", 0.02, 0.4881, 0.794], ["O", 0.367, 0.5958, 0.7517], ["O", 0.0124, 0.3799, 0.9142], ["Zr", 0.469, 0.2022, 0.6728], ["O", 0.7965, 0.8989, 0.7465], ["Zr", 0.3212, 0.321, 0.9322], ["O", 0.2687, 0.179, 0.8277], ["Zr", 0.8612, 0.39, 0.9389], ["Zr", 0.7081, 0.5408, 0.8391], ["O", 0.1534, 0.31, 0.9583], ["O", 0.838, 0.597, 0.7569], ["N", 0.1233, 0.2101, 0.71], ["Zr", 0.7547, 0.8462, 0.8366], ["N", 0.8153, 0.1281, 0.6441], ["N", 0.7351, 0.9123, 0.6845], ["N", 0.0599, 0.3814, 0.7447], ["Zr", 0.2091, 0.5669, 0.9321], ["O", 0.8569, 0.9654, 0.7988], ["O", 0.3714, 0.6731, 0.6453], ["Zr", 0.3668, 0.6037, 0.8656], ["N", 0.7204, 0.6799, 0.8085], ["O", 0.7956, 0.7213, 0.8648], ["N", 0.9625, 0.5062, 0.6479], ["Zr", 0.5039, 0.844, 0.6737], ["O", 0.1779, 0.2014, 0.77], ["P", 0.0401, 0.7362, 0.9324], ["O", 0.2339, 0.9773, 0.8728], ["O", 0.0439, 0.7207, 0.8461], ["Zr", 0.5448, 0.8784, 0.9359], ["O", 0.8018, 0.437, 0.8293], ["Zr", 0.8333, 0.7744, 0.7712], ["Zr", 0.1682, 0.1417, 0.6688], ["Zr", 0.8675, 0.2989, 0.8218], ["O", 0.2846, 0.466, 0.9058], ["O", 0.9782, 0.9769, 0.846], ["O", 0.617, 0.6211, 0.7586], ["O", 0.355, 0.697, 0.9606], ["Zr", 0.4094, 0.1757, 0.8655], ["O", 0.2876, 0.5828, 0.8046], ["Zr", 0.7199, 0.9989, 0.7688], ["O", 0.0235, 0.6893, 0.6905], ["O", 0.7468, 0.019, 0.9149], ["N", 0.0536, 0.8915, 0.7849], ["N", 0.2432, 0.0475, 0.6983], ["Zr", 0.1682, 0.6613, 0.8258], ["O", 0.5418, 0.5495, 0.6434], ["Zr", 0.502, 0.6411, 0.7922], ["O", 0.3507, 0.1736, 0.9592], ["Zr", 0.5143, 0.9537, 0.8246], ["O", 0.9755, 0.0124, 0.9614], ["O", 0.4556, 0.4652, 0.9582], ["O", 0.1279, 0.7814, 0.6438], ["O", 0.6541, 0.9441, 0.8524], ["O", 0.0347, 0.2548, 0.8086], ["P", 0.0937, 0.3381, 0.7135], ["O", 0.3797, 0.3235, 0.6791], ["P", 0.807, 0.985, 0.655], ["O", 0.4988, 0.9708, 0.6448], ["P", 0.3587, 0.3468, 0.8304], ["N", 0.4327, 0.2587, 0.9055], ["O", 0.095, 0.1825, 0.9048], ["Zr", 0.6382, 0.4735, 0.7374], ["N", 0.4954, 0.6407, 0.6971], ["Zr", 0.2829, 0.1875, 0.7332], ["O", 0.0047, 0.8319, 0.9142], ["O", 0.0985, 0.8067, 0.9617], ["P", 0.6338, 0.2118, 0.727], ["Zr", 0.0699, 0.0745, 0.8046], ["O", 0.2691, 0.9903, 0.7518], ["O", 0.7029, 0.8477, 0.6361], ["Zr", 0.6914, 0.1142, 0.8817], ["Zr", 0.3186, 0.8569, 0.8876], ["O", 0.7138, 0.2726, 0.9094], ["O", 0.9616, 0.0073, 0.6464], ["N", 0.8854, 0.2352, 0.8611], ["N", 0.2416, 0.4795, 0.7029], ["N", 0.5067, 0.3735, 0.8418], ["Zr", 0.3487, 0.4873, 0.6636], ["N", 0.5435, 0.1139, 0.8511], ["O", 0.2652, 0.8562, 0.798], ["N", 0.6516, 0.1912, 0.6935], ["O", 0.8999, 0.5968, 0.9364], ["N", 0.311, 0.1192, 0.6433], ["Zr", 0.9749, 0.5202, 0.7541], ["Zr", 0.0866, 0.3237, 0.877], ["O", 0.3756, 0.4089, 0.7992], ["O", 0.6445, 0.3019, 0.6442], ["O", 0.7224, 0.1324, 0.8017], ["O", 0.5159, 0.0111, 0.9626], ["Zr", 0.175, 0.3973, 0.782], ["Zr", 0.9498, 0.1326, 0.9362], ["N", 0.1251, 0.7324, 0.751], ["O", 0.4099, 0.4184, 0.7317], ["N", 0.8582, 0.6832, 0.6482]]}, "definitions": "The barrier for holes is the channel's valence edge less the insulator's, and that for electrons is the insulator's conduction edge less the channel's. By our own rule, the glass's valence edge passes over one filled level for every 20 anions, which in oxides usually puts it 0.2 to 0.7 eV under the highest, and with nitrogen can put it further. Its conduction edge passes over up to as many empty levels that are spread over fewer than ten atoms.", "run_times": ["r²SCAN and HSE06 on the channel's crystal (4 atoms): 11 s on 16 vCPUs (Intel Xeon).", "melt, quench and vibrations of the glass with PET-MAD, 6 runs (99 atoms): 2,165 to 2,662 s each on 4 vCPUs (AMD EPYC).", "r²SCAN relaxation of the glass in the DFT code, 6 runs (99 atoms): 220 to 356 s each on 16 vCPUs (AMD EPYC, Intel Xeon).", "levels of the glass in the DFT code, once with HSE06 and twice with dielectric-dependent PBE0, 6 runs (99 atoms): 298 to 608 s each on 16 vCPUs (Intel Xeon).", "melt and quench of the insulator on the channel with PET-MAD, 10 runs (289 atoms): 1,071 to 1,957 s each on 16 vCPUs (AMD EPYC).", "r²SCAN relaxation of the stack in the DFT code, 10 runs (379 atoms): 450 to 941 s each on 16 vCPUs (Intel Xeon)."]}